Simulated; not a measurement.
{"what": "The passage of one Ga atom through monolayer 1H-MoS₂ with O in place of one S of the upper face.", "series": ["Metals through monolayer 1H-MoS₂ with O in place of one S of the upper face (the metal changes)", "Ga through openings in monolayer 1H-MoS₂ (the opening changes)", "Ga through sheets with O in place of one chalcogen of the upper face (the sheet changes)"], "method": "Plane-wave PAW DFT in our DFT code, with a smooth cutoff about 540 eV, Gaussian smearing of 0.01 eV, a dipole correction and a search for lower electronic states at each minimum and top. Structures, and every value that names no other method, are from r²SCAN+rVV10 on Γ alone, at its own lattice constant. The values of HSE06+rVV10, rev-vdW-DF2, RPBE are single points at those structures, and not their own minima or saddles. HSE06's rVV10 has our DFT code's own fitted damping. RPBE has no dispersion. Each value under energies includes the change that r²SCAN+rVV10 gave on a Γ-centred 3×3 k-mesh. The periodic cell is neutral, with one guest, and the sheet free-standing, with no substrate, metal film or field. Energies are static, with no zero-point or thermal terms, and with collinear spin and no spin–orbit coupling.", "search": "The learned potential PET-MAD-S 1.6 proposed the structures: it dropped the atom on up to ten spots of each face (or of one, where they're alike) and put it at 16 random places in the sheet, all within 2.4 Å of the defect's middle, and relaxed 14 ways through, of which 3 had their minima relaxed in DFT. The minima and tops given here were then relaxed in r²SCAN+rVV10, with every atom free and the cell fixed, the tops by a climbing elastic band. The atom was also dropped into the widest channel in r²SCAN+rVV10 itself. The path is the lowest over all those hops, which may be joined through copies by symmetry. Hops that looked far lower than the highest weren't climbed. No path was tried on which the atom stays behind in place of one of the sheet's, so a lower route may exist.", "lab_check": "The barriers are unchecked, as we found no measured one for a metal's passage through a known opening. Against related measurements, mostly on supported sheets or bulk crystals, r²SCAN+rVV10 missed two of our marks. Taking a top under the free atom's energy plus 0.3 eV as passable, it gave 4 of 5 reported outcomes (3 of them inferred with DFT's help), but not the only one that was blocked, Au at bilayer silica. For K on graphene it gave a binding 46% (0.46 eV) stronger, and a height just over 7% lower, than those on graphite, against marks of 25% and 7%. It met our marks on 6 bond lengths in graphene's holes (1.2% off on average; 4 are EXAFS fits of N-doped carbon powders) and on adatoms' sites and magnetism (5 of 6 right, but not Co's site).", "known_errors": "The search can miss a lower path or minimum. A second one, with other random starts and twice the effort, moved 5 of 58 random cases' barriers by over 0.1 eV: one down by 0.4 eV (53%), and four up by 8 to 14%. Another learned potential led DFT to a barrier over 0.1 eV lower in 2 of 27 (by 4 to 5%), and to such a deeper minimum in 1 of 28 (by 7% of its binding). Cells about twice as large moved 10 barriers by 0.05 eV on average (1.5% of their mean, but 45% of the smallest), and their binding energies by up to 7%, though the cases that depend most on the k-mesh weren't among them. In 4 cases VASP, on the same structures, differed by up to 0.02 eV in the barrier (at most 8%) and up to 0.13 eV in the binding energy (29% of that one).", "definitions": "A minimum counts if the guest has pulled none of the sheet's atoms from its place and lies within 3.2 Å of the defect's axis, or else only where no other was found. A landing is the lowest such one that an atom dropped from that side relaxed into, which can lie within the sheet, or at which the proposed paths stopped at over 2.1 Å from the middle on that side, if the way from there has the same top. A barrier is the path's top over that landing, so it leaves out the energy to get away again afterwards. The binding energy is the free atom's and the empty sheet's, less that of the deepest minimum that counts, which needn't lie on the path. A height is over the sheet's middle plane, as that lies about the atom. The solid metal is α-Ga.", "empty_sheet": {"cell": "Mo27S53O1", "unstrained_lattice_constant_A": 3.172, "faces_are_alike": false, "widest_straight_channel_radius_to_the_nuclei_A": 1.78, "cell_moment_muB": {"r²SCAN+rVV10": 0.0, "HSE06+rVV10": 0.0, "rev-vdW-DF2": 0.0, "RPBE": 0.0}, "highest_filled_and_lowest_empty_level_from_the_upper_vacuum_eV": {"r²SCAN+rVV10": [-6.13, -4.46], "HSE06+rVV10": [-6.46, -4.34]}, "about": "This is the lowest form that was found from starts near the plain cut. One whose atoms have hopped to other sites could be lower.", "largest_move_as_the_opening_relaxed_A": 0.18}, "free_atom_moment_muB": {"r²SCAN+rVV10": 1.0, "HSE06+rVV10": 1.0, "rev-vdW-DF2": 1.0, "RPBE": 1.0}, "energies": {"barrier_from_above_eV": {"r²SCAN+rVV10": 5.32, "HSE06+rVV10": 5.17, "rev-vdW-DF2": 5.49, "RPBE": 5.32}, "barrier_from_below_eV": {"r²SCAN+rVV10": 4.88, "HSE06+rVV10": 4.72, "rev-vdW-DF2": 5.09, "RPBE": 5.07}, "binding_energy_eV": {"r²SCAN+rVV10": 1.88, "HSE06+rVV10": 1.98, "rev-vdW-DF2": 1.73, "RPBE": 1.04}, "top_over_the_free_atom_eV": {"r²SCAN+rVV10": 3.44, "HSE06+rVV10": 3.19, "rev-vdW-DF2": 3.76, "RPBE": 4.28}, "deepest_minimum_over_the_solid_metal_eV": {"r²SCAN+rVV10": 1.15}, "top_over_the_solid_metal_eV": {"r²SCAN+rVV10": 6.47}, "deepest_minimum_over_an_adatom_on_the_perfect_sheet_eV": {"r²SCAN+rVV10": -0.46, "HSE06+rVV10": -0.47, "rev-vdW-DF2": -0.41, "RPBE": -0.28}, "top_over_an_adatom_on_the_perfect_sheet_eV": {"r²SCAN+rVV10": 4.85, "HSE06+rVV10": 4.69, "rev-vdW-DF2": 5.07, "RPBE": 5.03}}, "agreement": {"barrier_from_above": "The 4 functionals span 0.32 eV (6% of r²SCAN+rVV10's value), and agree on the sign.", "binding_energy": "The 4 functionals span 0.94 eV (50% of r²SCAN+rVV10's value), and agree on the sign.", "top_over_the_free_atom": "The 4 functionals span 1.09 eV (32% of r²SCAN+rVV10's value), and agree on the sign."}, "rates": {"about": "log₁₀ of the passages a second of an atom at the upper landing, by Arrhenius's law with an assumed, and not calculated, attempt frequency of 10¹³ per second. It leaves out getting away on the far side, and the atom's leaving by easier ways.", "at_100_C": {"r²SCAN+rVV10": -58.9, "HSE06+rVV10": -56.8, "rev-vdW-DF2": -61.1, "RPBE": -58.9, "spread_in_decades": 4.3}, "at_400_C": {"r²SCAN+rVV10": -26.8, "HSE06+rVV10": -25.7, "rev-vdW-DF2": -28.1, "RPBE": -26.8, "spread_in_decades": 2.4}}, "landing_from_above": {"height_A": 3.0, "nearest_neighbours_A": {"O": [2.03]}, "guest_hirshfeld_moment_muB": 0.0, "guest_bader_charge_e": 0.78, "largest_move_of_a_sheet_atom_A": 0.04, "cell_moment_muB": {"r²SCAN+rVV10": 1.0, "HSE06+rVV10": 1.0, "rev-vdW-DF2": 1.0, "RPBE": 1.0}, "about_the_moments": "On the finer k-mesh r²SCAN+rVV10 gives the cell 0.56 μB, so these moments, and the splitting of any levels, come partly from the coarser one.", "highest_filled_and_lowest_empty_level_from_the_upper_vacuum_eV": {"r²SCAN+rVV10": [-4.33, -4.24], "HSE06+rVV10": [-4.44, -4.12]}}, "landing_from_below": {"height_A": -3.45, "nearest_neighbours_A": {"S": [2.65, 2.65, 2.66]}, "guest_hirshfeld_moment_muB": 0.0, "guest_bader_charge_e": 0.68, "largest_move_of_a_sheet_atom_A": 0.06, "cell_moment_muB": {"r²SCAN+rVV10": 1.0, "HSE06+rVV10": 1.0, "rev-vdW-DF2": 1.0, "RPBE": 1.0}, "about_the_moments": "On the finer k-mesh r²SCAN+rVV10 gives the cell 0.77 μB, so these moments, and the splitting of any levels, come partly from the coarser one.", "highest_filled_and_lowest_empty_level_from_the_upper_vacuum_eV": {"r²SCAN+rVV10": [-4.59, -4.49], "HSE06+rVV10": [-4.74, -4.37]}}, "top_of_the_path": {"height_A": -1.54, "nearest_neighbours_A": {"S": [2.1, 2.34], "Mo": [2.35, 2.95]}, "guest_hirshfeld_moment_muB": 0.01, "guest_bader_charge_e": 0.87, "sheet_bonds_opened": ["Mo–O from 2.06 to 3.05 Å", "Mo–S from 2.41 to 4.24 Å"], "sheet_bonds_made": ["Mo–S from 4.02 to 2.73 Å"], "largest_move_of_a_sheet_atom_A": 1.15, "cell_moment_muB": {"r²SCAN+rVV10": 1.0, "HSE06+rVV10": 1.0, "rev-vdW-DF2": 1.0, "RPBE": 1.0}, "highest_filled_and_lowest_empty_level_from_the_upper_vacuum_eV": {"r²SCAN+rVV10": [-5.74, -5.24], "HSE06+rVV10": [-6.04, -5.08]}, "energy_of_bending_the_sheet_alone_eV": 7.14}, "path": {"about": "From above to below, in r²SCAN+rVV10, without the finer mesh. Energies count from the landing from above, and the images' include the smearing's entropy.", "steps": [{"minimum_eV": 0.0, "height_A": 3.0, "nearest_neighbours_A": {"O": [2.03]}}, {"hop": "climbed", "top_eV": 5.31, "images_height_A": [3.0, 2.88, 2.52, 1.92, 1.46, 1.2, 0.69, 0.24, -0.06], "images_eV": [0.0, 0.36, 0.99, 2.4, 4.19, 5.31, 5.07, 4.81, 4.74], "images_cell_moment_muB": [1.0, 1.0, 1.0, 1.0, 1.0, 1.0, 1.0, 1.0, 1.0]}, {"minimum_eV": 4.74, "height_A": -0.06, "nearest_neighbours_A": {"O": [1.87], "S": [2.25], "Mo": [2.34, 2.53, 2.83]}}, {"hop": "climbed", "top_eV": 5.39, "images_height_A": [-0.06, -0.42, -0.95, -1.54, -1.75, -2.22, -2.76, -3.26, -3.45], "images_eV": [4.74, 4.85, 5.19, 5.39, 4.45, 3.02, 1.88, 0.93, 0.44], "images_cell_moment_muB": [1.0, 1.0, 1.0, 1.0, 1.0, 1.0, 1.0, 1.0, 1.0]}, {"minimum_eV": 0.44, "height_A": -3.45, "nearest_neighbours_A": {"S": [2.65, 2.65, 2.66]}}], "crosses_this_far_from_the_axis_A": 1.1, "higher_paths_tops_eV": [5.41, 5.89]}, "structures": {"about": "Cartesian positions in Å, from r²SCAN+rVV10, of the guest and of 24 of the sheet's atoms about its way.", "cell": [[14.276, 8.242, 0.0], [-14.276, 8.242, 0.0], [0.0, 0.0, 17.0]], "empty": ["Mo 3.16 -1.82 -0.02", "Mo 1.52 0.88 -0.08", "S 3.10 0.01 1.53", "S 3.17 0.01 -1.58", "Mo 4.74 0.92 0.00", "Mo -1.52 0.88 -0.08", "O 0.00 0.00 1.00", "S 0.00 0.00 -1.73", "Mo -3.17 3.65 0.00", "S -1.55 2.68 1.53", "S -1.60 2.74 -1.58", "Mo 0.00 3.64 -0.02", "S 1.55 2.68 1.53", "S 1.60 2.74 -1.58", "Mo 3.17 3.65 0.00", "S 4.75 2.74 1.57", "Mo -3.16 -1.82 -0.02", "S -1.54 -2.68 1.53", "S -1.57 -2.75 -1.58", "Mo 0.00 -1.75 -0.08", "S 1.54 -2.68 1.53", "S 1.57 -2.75 -1.58", "S -3.10 0.01 1.53", "S -3.17 0.01 -1.58"], "landing_from_above": ["Ga 0.60 0.35 2.95", "Mo 3.15 -1.84 -0.02", "Mo 1.55 0.89 -0.08", "S 3.11 -0.01 1.53", "S 3.18 0.01 -1.57", "Mo 4.75 0.93 0.01", "Mo -1.55 0.90 -0.07", "O 0.00 0.00 1.04", "S 0.00 0.00 -1.69", "Mo -3.17 3.65 0.00", "S -1.56 2.69 1.53", "S -1.60 2.75 -1.58", "Mo -0.01 3.65 -0.02", "S 1.55 2.70 1.53", "S 1.60 2.75 -1.57", "Mo 3.18 3.65 0.01", "S 4.76 2.75 1.57", "Mo -3.16 -1.82 -0.03", "S -1.55 -2.70 1.53", "S -1.57 -2.76 -1.58", "Mo 0.00 -1.79 -0.07", "S 1.55 -2.70 1.53", "S 1.58 -2.76 -1.58", "S -3.11 0.00 1.53", "S -3.18 0.02 -1.58"], "landing_from_below": ["Ga 1.70 0.98 -3.53", "Mo 3.15 -1.84 -0.03", "Mo 1.51 0.87 -0.10", "S 3.10 0.01 1.50", "S 3.20 0.00 -1.58", "Mo 4.76 0.94 -0.01", "Mo -1.54 0.89 -0.09", "O -0.01 0.00 0.95", "S -0.04 -0.02 -1.77", "Mo -3.17 3.65 0.00", "S -1.56 2.68 1.52", "S -1.62 2.75 -1.59", "Mo -0.02 3.65 -0.03", "S 1.56 2.68 1.50", "S 1.60 2.77 -1.58", "Mo 3.19 3.66 -0.01", "S 4.75 2.74 1.56", "Mo -3.15 -1.82 -0.02", "S -1.54 -2.69 1.52", "S -1.58 -2.77 -1.58", "Mo 0.00 -1.78 -0.09", "S 1.54 -2.69 1.52", "S 1.57 -2.78 -1.59", "S -3.09 0.01 1.52", "S -3.19 0.01 -1.58"], "top_of_the_path": ["Ga 0.92 0.98 -1.78", "Mo 3.24 -1.91 0.00", "Mo 2.51 1.46 -0.12", "S 3.22 -0.06 1.56", "S 3.49 -0.19 -1.63", "Mo 4.98 0.71 0.08", "Mo -1.63 0.83 -0.31", "O -0.05 -0.08 0.52", "S -0.57 -0.37 -2.39", "Mo -3.17 3.62 -0.03", "S -1.52 2.57 1.38", "S -1.66 2.79 -1.70", "Mo -0.05 3.72 -0.11", "S 1.54 2.85 1.52", "S 1.61 3.21 -1.83", "Mo 3.10 3.94 0.05", "S 4.69 2.72 1.57", "Mo -3.23 -1.86 -0.10", "S -1.58 -2.67 1.43", "S -1.72 -2.91 -1.67", "Mo -0.14 -1.81 -0.26", "S 1.46 -2.60 1.44", "S 1.61 -2.76 -1.61", "S -3.08 -0.01 1.42", "S -3.37 -0.03 -1.68"]}, "run_times": ["relaxation with r²SCAN+rVV10 in our DFT code (3 atoms): 6 s on 8 vCPUs (AMD EPYC).", "starting structures, relaxed by the learned potential PET-MAD-S 1.6 (81 atoms): 47 s on 4 vCPUs (AMD EPYC).", "r²SCAN+rVV10 relaxations in our DFT code, with searches for lower electronic states, 16 runs (81 to 82 atoms): 110 to 1,067 s each on 16 vCPUs (AMD EPYC, AMD EPYC 9755, Intel Xeon).", "a search for resting places and paths, by the learned potential PET-MAD-S 1.6 (82 atoms): 1,779 s on 8 vCPUs (Intel Xeon).", "r²SCAN+rVV10 climbing elastic band in our DFT code, with a search for lower electronic states at its top, 6 runs (82 atoms): 1,695 to 5,654 s each on 16 vCPUs (AMD EPYC, Intel Xeon).", "single points in our DFT code, with searches for lower electronic states, by r²SCAN+rVV10, rev-vdW-DF2, RPBE, 5 runs (1 to 82 atoms): 339 to 912 s each on 16 vCPUs (AMD EPYC, Intel Xeon).", "HSE06+rVV10 single point in our DFT code, started from r²SCAN+rVV10's, with searches for lower electronic states, 3 runs (82 atoms): 44 to 69 s each on one H100.", "single points in our DFT code, with searches for lower electronic states, by r²SCAN+rVV10 (81 atoms): 382 s on 16 vCPUs (AMD EPYC).", "HSE06+rVV10 single point in our DFT code, started from r²SCAN+rVV10's, with searches for lower electronic states, 2 runs (1 to 81 atoms): 23 to 45 s each on one H200.", "r²SCAN+rVV10 relaxation of the solid metal in our DFT code (4 atoms): 34 s on 8 vCPUs (AMD EPYC)."]}